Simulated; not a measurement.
{"material": "amorphous Sb₅₀S₂₅Se₂₅", "nominal_atomic_percent": {"S": 25.0, "Sb": 50.0, "Se": 25.0}, "how_its_cells_were_made": "A learned potential (a NEP) cooled 6 melts of about 100 atoms (starting temperature 1200 K) at 0.7 K/ps, under 0.3 GPa, and another, PET-MAD, annealed them. VASP, in r²SCAN+rVV10 without spin, then relaxed each glass's atoms and volume at 0 K. The melts were cooled under a load, which was chosen to bring six trial glasses near their measured densities. So fast a quench leaves more disorder than a real glass has, and the composition may really crystallise or unmix.", "cell": "Number 6 of 6. One cell's values scatter about the glass's.", "atoms_in_the_cell": {"S": 25, "Sb": 50, "Se": 25}, "structure": {"method": "A learned potential's quench, last relaxed in r²SCAN+rVV10 by our DFT code.", "cubic_cell_side_angstrom": 14.354, "positions_angstrom": {"S": [[0.73, 2.13, 11.48], [8.97, 1.24, 13.43], [2.13, 6.38, 8.72], [13.73, 9.28, 13.6], [11.64, 9.41, 10.3], [8.3, 1.31, 9.99], [3.61, 13.54, 2.84], [4.01, 7.02, 6.07], [3.89, 3.12, 12.96], [1.57, 4.92, 1.67], [3.85, 10.78, 5.29], [12.75, 0.02, 13.31], [10.83, 7.34, 0.24], [12.43, 5.39, 2.73], [5.43, 5.2, 9.07], [6.67, 5.64, 3.93], [4.41, 14.25, 6.04], [0.03, 0.49, 1.98], [2.45, 2.22, 4.02], [11.6, 3.15, 12.45], [2.52, 14.04, 13.77], [7.03, 7.3, 0.42], [6.05, 14.1, 12.51], [13.37, 13.28, 7.01], [7.37, 7.64, 7.06]], "Sb": [[10.66, 7.18, 5.72], [10.0, 4.44, 5.02], [0.53, 7.75, 0.82], [8.35, 6.07, 2.13], [6.28, 5.41, 13.3], [13.08, 2.06, 0.33], [5.82, 13.46, 3.99], [13.41, 4.11, 7.63], [13.19, 10.87, 6.54], [4.51, 8.87, 0.76], [9.53, 3.58, 13.99], [12.82, 6.94, 7.59], [4.34, 12.71, 0.66], [10.44, 1.13, 11.49], [6.02, 7.89, 4.84], [8.79, 3.41, 7.4], [4.0, 5.08, 2.38], [6.52, 1.97, 11.58], [1.82, 1.61, 7.63], [12.75, 5.83, 0.3], [0.62, 7.93, 9.98], [4.24, 1.4, 9.66], [7.35, 1.6, 3.92], [1.19, 10.81, 12.98], [0.3, 3.64, 3.39], [2.27, 2.04, 0.13], [11.91, 11.87, 10.49], [6.19, 0.37, 7.64], [2.8, 8.69, 11.79], [3.43, 4.29, 5.19], [1.97, 9.26, 5.19], [8.71, 11.91, 4.41], [3.69, 13.28, 11.16], [2.58, 3.59, 10.89], [11.77, 0.31, 3.7], [4.3, 2.22, 2.2], [4.37, 7.37, 8.5], [12.86, 7.57, 3.85], [11.54, 6.22, 10.09], [1.1, 13.85, 5.78], [7.45, 12.49, 11.06], [13.52, 12.9, 0.8], [11.1, 9.08, 2.04], [2.97, 12.15, 7.24], [9.44, 10.11, 7.79], [7.79, 5.86, 8.68], [9.39, 0.16, 5.42], [7.9, 11.46, 0.86], [0.03, 0.65, 9.59], [9.66, 9.37, 11.86]], "Se": [[2.41, 10.64, 0.97], [10.24, 12.5, 8.62], [10.84, 10.6, 5.05], [1.34, 12.75, 9.98], [11.2, 3.76, 9.13], [2.36, 6.82, 13.5], [5.9, 10.53, 2.26], [10.39, 11.79, 12.64], [13.87, 5.89, 11.23], [11.21, 12.77, 2.02], [0.99, 5.26, 5.31], [3.59, 8.01, 2.99], [12.21, 3.13, 5.56], [7.4, 11.15, 6.54], [5.45, 12.23, 9.33], [0.08, 10.95, 4.27], [8.53, 4.99, 12.0], [7.04, 13.86, 1.38], [1.33, 10.03, 7.7], [6.71, 10.74, 12.96], [8.87, 8.4, 3.21], [6.4, 2.73, 6.16], [7.9, 9.71, 9.97], [6.82, 3.61, 0.68], [11.08, 2.24, 2.06]]}}, "density": {"method": "The volume that VASP's r²SCAN+rVV10 gave after the learned potential's quench.", "known_error": "It was about 4% under the measured density in 32 chalcogenide glasses and films.", "g_per_cm3": 4.98}, "thermal_conductivity": {"method": "Calculated by the harmonic theory of Allen and Feldman, in r²SCAN+rVV10 without spin, by our plane-wave PAW DFT code. That relaxed the cell's atoms again at its volume, to 0.003 eV/Å, and found its force constants by perturbation theory, at 300 eV and Γ. They were interpolated to 4×4×4 wavevectors, with the long-ranged forces of the Born charges. A mode's diffusivity sums its couplings to the others by the heat flux, and we gave that sum's delta function a Gaussian's standard deviation of 0.4 meV, which is four spacings of the lower half of the modes. The modes have Bose–Einstein statistics, and the structure is frozen at every temperature. Anharmonicity, the long free paths of sound waves, any electrons' heat and a film's interfaces are left out.", "known_error": "It usually reads low, and it failed its check on changes. For about 35 chalcogenide glasses and films at room temperature, it gave a median of about 0.75 of the measured value, and 0.6 to 1.15 for eight in ten. Most bulk selenides read about 0.7, as did Ge₂Sb₂Te₅, the best-measured film, while one laboratory's films and two Te-rich glasses mostly read high. It followed the changes among bulk Ge–Ga–Se glasses, but among like tellurides it did worse than assuming none. Other temperatures are unchecked, and many such glasses soften or crystallise below 600 K.", "cautions": ["Some of these results are doubtful; see the notes after them."], "at_300_k_w_per_m_k": 0.146, "along_x_y_and_z_at_300_k_w_per_m_k": [0.159, 0.128, 0.151], "by_temperature_w_per_m_k": {"100 K": 0.129, "150 K": 0.139, "200 K": 0.143, "250 K": 0.145, "300 K": 0.146, "400 K": 0.148, "500 K": 0.148, "600 K": 0.148}, "notes_on_the_results": {"cautions": ["In this cell, some interpolated modes away from Γ are imaginary, and are left out."]}}, "dielectric_response": {"method": "Perturbation theory in r²SCAN+rVV10 by our DFT code, on one shifted k-point, with the ions' part from the harmonic modes at Γ. One soft mode can dominate that part in a cell.", "known_error": "These weren't checked against measurements, and defect levels in a quenched cell's gap can inflate them. In 99 chalcogenide cells the electronic constant was a median 6% above that of a method in VASP, and the static one 9%. In this cell, the program warned that the k-points may be too few for this response.", "electronic_dielectric_constant": 12.4, "static_dielectric_constant": 26.9, "mean_born_charges_e": {"S": -2.32, "Sb": 2.26, "Se": -2.2}}, "run_times": ["r²SCAN+rVV10 relaxation, perturbation theory with a field and Allen–Feldman sums in our DFT code (100 atoms): 931 s on 16 vCPUs (AMD EPYC)."]}